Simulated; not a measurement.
{"formula": "SrTe3S6", "space_group": "Cmc2_1", "property": "band gap", "method": {"name": "HSE06, without phonons or spin–orbit coupling, but for the values that name the coupling", "program": "dft", "known_error": "In our tests on 150 semiconductors to which it gave 1 to 4 eV, HSE06 missed the measured gap by 0.3 eV on average, and was up to about 1 eV too narrow in ionic ones."}, "notes": ["HSE06's band edges were sought on its k-mesh, at points where the ground state's bands lie at or near their edges, and where its own levels pointed to a narrower gap. So a place that symmetry doesn't fix is usually taken from those bands, and is only rough.", "The change that spin–orbit coupling makes to the gap is from HSE06 made self-consistent with it.", "In our tests on 16 gaps under 4 eV, HSE06 with the coupling was 0.2 eV narrower than measured on average, and it can be 1 eV narrower in an ionic crystal.", "Coordinates of k are in the reciprocal axes of the conventional cell."], "structure": {"cell": {"a": 10.188, "b": 14.487, "c": 7.084}, "sites": [["Sr", "4a", 0, 0.2288, 0], ["Te", "4a", 0, 0.0536, 0.398], ["Te", "8b", 0.1713, 0.4249, 0.6768], ["S", "4a", 0, 0.3159, 0.5465], ["S", "4a", 0, 0.4327, 0.9666], ["S", "8b", 0.1728, 0.0688, 0.8665], ["S", "8b", 0.2078, 0.1954, 0.3229]], "relaxed_in": "r²SCAN+rVV10", "starting_structure": "a calculated one from the Alexandria database"}, "values": {"band_gap_eV": 1.12, "gap_type": "indirect", "valence_top_at": "near k = (0, 0.44, 0)", "conduction_bottom_at": "near k = (0.4, 0, 0)", "least_direct_gap_eV": 1.33, "least_direct_gap_at": "near k = (0.4, 0, 0)", "band_gap_with_spin_orbit_eV": 1.0, "least_direct_gap_with_spin_orbit_eV": 1.23}, "ground_state": {"method": "r²SCAN+rVV10", "program": "dft", "energy_above_hull_meV_per_atom": 79, "band_gap_eV": 0.73, "band_gap_with_spin_orbit_eV": 0.63, "magnetic_order": "none"}, "run_times": {"this_property": ["HSE06 single point with band energies (20 atoms, 36 k-points, bands at 4 k-points): 31 s on 32 vCPUs (AMD EPYC).", "HSE06 single point with band energies (20 atoms, 8 k-points, bands at 2 k-points): 22 s on 16 vCPUs (AMD EPYC).", "HSE06+SOC single point with band energies (20 atoms, 8 k-points, bands at 2 k-points): 83 s on 32 vCPUs (AMD EPYC).", "Together these used 67 vCPU-minutes."]}}